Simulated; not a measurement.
{"formula": "Tb2Co2I", "space_group": "P6_3/mmc", "property": "magnetic ground state among collinear orders", "method": {"name": "r²SCAN", "program": "our DFT code", "known_error": "On metals of V to Ni other than oxides and halides in our tests, it told rightly whether a magnet has a net moment or is an antiferromagnet in 82 of 96, made strong magnets' net moments 14% too large on average, and gave moments to 13 of 22 that have no magnetic order. Its competing phases and elements may have used one too. Put on one zero, their energies agreed within 0.13 meV per atom in nine of ten, but about one magnetic run in fifty ended in another state."}, "notes": ["The moments are spins alone, and a site's is that within a sphere whose radius is about 0.4 of its atom's shortest bond.", "The values with spin–orbit coupling rest on a further run, with no atom moved and the spins started along c. All the others leave it out. That run, and the one without it on the same k-points, are VASP's in r²SCAN, since our DFT code can't add it with our PAW files that hold 4f electrons in the core. VASP's hold them there too.", "The polarisation is averaged over about 0.1 eV.", "Moments that are too large can reverse the polarisation's sign, as they do in iron.", "Tb is calculated as trivalent, with its 4f electrons held in the core, so their moment and levels are left out. Its PAW file is pslibrary's, regenerated with an added f projector that was set by agreement with VASP.", "In our tests r²SCAN made most magnetic metals' net moments too large, a few by over half. A weak moment can be several times too large, and even a large one may not be real.", "The ground state's values with spin–orbit coupling are our DFT code's without it, plus the changes that VASP finds in r²SCAN, since our DFT code can't add it with our PAW files that hold 4f electrons in the core."], "caution": "Some of these results are doubtful; see the notes after them.", "values": {"magnetic_order_without_4f_moments": "ferromagnetic", "kind_of_order_is_decided_in_this_method": false, "net_moment_without_4f_moments_μB_per_formula_unit": 2.75, "magnetisation_without_4f_moments_T": 0.27, "site_moments_without_4f_moments_μB": {"Tb": -0.08, "Co": 1.66}, "spin_polarisation_at_fermi_level_percent_without_4f_moments": 17, "with_spin_orbit": {"sizes_of_spin_moments_without_4f_moments_μB": {"Co": 1.67}, "net_spin_moment_without_4f_moments_μB_per_formula_unit": 2.82}, "without_it_on_the_same_k_points": {"sizes_of_spin_moments_without_4f_moments_μB": {"Co": 1.67}, "net_spin_moment_without_4f_moments_μB_per_formula_unit": 2.85}, "list_of_orders": [{"order": "parallel spins", "energy_meV_per_magnetic_atom": 0}, {"order": "spins opposed in none of the Co–Co pairs at 2.31 Å and all at 8.36 Å", "energy_meV_per_magnetic_atom": 2.6}, {"order": "spins opposed in 1/3 of the Co–Co pairs at 2.31 Å and all at 8.36 Å (1.3 μB on Co)", "energy_meV_per_magnetic_atom": 107}, {"order": "spins opposed in 1/3 of the Co–Co pairs at 2.31 Å and none at 8.36 Å (1.3 μB on Co)", "energy_meV_per_magnetic_atom": 107}]}, "structure": {"cell": {"a": 3.988, "c": 16.987}, "sites": [["Tb", "4e", 0, 0, 0.105], ["Co", "4f", "1/3", "2/3", 0.5041], ["I", "2c", "1/3", "2/3", 0.25]], "relaxed_in": "r²SCAN", "starting_structure": "a calculated one from the Materials Project"}, "ground_state": {"method": "r²SCAN", "program": "our DFT code", "energy_above_hull_meV_per_atom": 0}, "notes_on_the_results": {"notes": ["By their coarse meshes of k-points, the list's energies can be several meV off.", "The magnetic order is undecided, since the lowest states are too close to rank with confidence. The values are for one of them.", "This is the lowest state found from 12 collinear starts. The list's distances and energies, per Co, are from rougher runs with fewer k-points, on the structure relaxed from parallel spins. The list leaves out further states, from +119 up."]}}